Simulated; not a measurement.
{"formula": "La2Ir3Si5", "space_group": "Ibam", "property": "Mössbauer parameters", "of": {"nucleus": "193Ir"}, "method": {"name": "r²SCAN", "program": "dft", "known_error": "These runs use's own PAW data, which differ from the ground state's."}, "notes": ["Spin–orbit coupling is left out, which can move the gradients at and beside Ir. In our tests it moved some heavy elements' by next to nothing, and Bi's in Bi₂Se₃ by over half."], "structure": {"cell": {"a": 10.057, "b": 11.775, "c": 5.941}, "sites": [["La", "8j", 0.232, 0.3703, 0], ["Ir", "4a", 0, 0, 0.25], ["Ir", "8j", 0.1133, 0.6388, 0], ["Si", "4b", 0.5, 0, 0.25], ["Si", "8g", 0, 0.2295, 0.25], ["Si", "8j", 0.1497, 0.1075, 0]], "relaxed_in": "r²SCAN", "starting_structure": "a calculated one from the Open Quantum Materials Database"}, "values": {"sites": {"Ir1": {"isomer_shift_mm_per_s": -0.21, "quadrupole_splitting_mm_per_s": -3.34, "Vzz_1e21_V_per_m2": -21.4, "asymmetry": 0.24, "Vzz_axis": "along a"}, "Ir2": {"isomer_shift_mm_per_s": 0.8, "quadrupole_splitting_mm_per_s": -1.23, "Vzz_1e21_V_per_m2": -7.95, "asymmetry": 0.12, "Vzz_axis": "at 43° to its shortest bond (to Si)"}}, "mean_isomer_shift_mm_per_s": 0.46}, "ground_state": {"method": "r²SCAN", "program": "dft", "energy_above_hull_meV_per_atom": 0, "magnetic_order": "none"}, "notes_on_the_results": {"notes": ["The parameters are for atoms at rest. Velocities are for the γ ray of 73 keV. The splitting has the sign of eQVzz, for the ground level's tabulated quadrupole moment Q of +751 mb (Stone, IAEA, INDC(NDS)-0833, 2021). A site's number counts its element's sites in the structure's order.", "By Löwdin's projections in the DFT code, Ir1's d orbitals hold 8.04 electrons, and dxy + dx²−y² − (dxz + dyz)/2 − dz² is −0.13, with z along the axis of Vzz; Ir2's d orbitals hold 8.08 electrons, and dxy + dx²−y² − (dxz + dyz)/2 − dz² is +0.04, with z along the axis of Vzz. These counts move charge from anions to cations, so they compare only between sites with like neighbours, and to about 0.03 electron. A positive imbalance makes Vzz more positive, but uneven p orbitals, which aren't counted, often outweigh it.", "The isomer shift is against Ir metal, from the density at the nucleus by a straight line that is fitted to the measured shifts of 7 sites. So few sites make the known error itself unsure, and five of them are complex ions, which we calculated in salts of our own choice."]}, "run_times": {"this_property": ["r²SCAN single point with electric field gradients (20 atoms, 576 k-points): 1.8 min on 4 vCPUs (Intel Xeon).", "r²SCAN single point with electric field gradients on a coarser k-mesh as a check (20 atoms, 288 k-points): 52 s on 4 vCPUs (Intel Xeon).", "r²SCAN single point (20 atoms, 288 k-points): 21 s on 16 vCPUs (AMD EPYC).", "Together these used 16 vCPU-minutes."]}}